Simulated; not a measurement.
{"formula": "AlP", "space_group": "P4_2/mnm", "property": "effective masses", "method": {"name": "r²SCAN without spin–orbit coupling or phonons, as the bare bands' conductivity masses, averaged over each edge's carriers at 300 K", "program": "The DFT code and BoltzTraP2 26.3.1", "known_error": "In our tests against HSE06 with spin–orbit coupling, r²SCAN's mean masses were 8% off for the electrons of 12 semiconductors and 13% off for the holes of nine, which were mostly too light."}, "notes": ["A carrier's mass is the harmonic mean over directions.", "The distance to the next band is the least at one k-point, among the states within 0.1 eV of the edge.", "Coordinates of k are in the reciprocal axes of the conventional cell.", "The remaining notes are on the crystal's structure and ground state.", "The gap in r²SCAN is typically 20 to 30% too narrow, by our tests."], "structure": {"cell": {"a": 6.643, "c": 3.898}, "sites": [["Al", "4f", 0.1721, 0.1721, 0], ["P", "4g", 0.1872, 0.8128, 0]], "relaxed_in": "r²SCAN", "starting_structure": "a calculated one from the Alexandria database"}, "values": {"electron_mass_mₑ": 0.39, "electron_masses_by_direction_mₑ": {"in the ab plane": 0.42, "along c": 0.35}, "electron_density_of_states_mass_mₑ": 1.0, "effective_density_of_conduction_states_at_300_K_per_cm3": 2.5e+19, "conduction_bottom_at": "A", "distance_to_the_next_conduction_band_eV": 0.0, "hole_mass_mₑ": 0.57, "hole_masses_by_direction_mₑ": {"in the ab plane": 0.44, "along c": 1.5}, "hole_density_of_states_mass_mₑ": 1.6, "effective_density_of_valence_states_at_300_K_per_cm3": 5.2e+19, "valence_top_at": "near k = (0.07, 0.07, 0)", "distance_to_the_next_valence_band_eV": 0.0}, "ground_state": {"method": "r²SCAN", "program": "dft", "energy_above_hull_meV_per_atom": 72, "magnetic_order": "none"}, "notes_on_the_results": {"notes": ["Two bands meet at the conduction bottom.", "The remaining notes are on the crystal's structure and ground state.", "The crystal lies 72 meV per atom above another structure of this formula, a measured one (COD 9008831) in space group F-43m."]}, "run_times": {"this_property": ["r²SCAN single point with band energies (8 atoms, 48 k-points, bands at 42 k-points): 7 s on 4 vCPUs (AMD EPYC).", "r²SCAN single point with band energies, 5 runs (8 atoms, 48 k-points): from 5 s (bands at 210 k-points) to 9 s (bands at 244 k-points) on 16 vCPUs (AMD EPYC), summing to 36 s.", "BoltzTraP2, band interpolation and Boltzmann transport (8 atoms, 6 bands, 709 irreducible k-points): 19 s on 4 vCPUs (AMD EPYC).", "Together these used 11 vCPU-minutes."]}}